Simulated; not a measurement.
{"series": "Al(CH3)2* + RuCl4* → Al(CH3)2Cl* + RuCl3*, on the clean faces of conductors", "what_changes": "the face", "about": "These values are gathered from the members' own records, and the series may have further members that aren't given here. A pair of members is compared in the methods that have both. The methods disagree on it if two put it in opposite orders, each by more than any stated margin, and it's otherwise too close to tell if one is within that margin. Signs are counted likewise. A percentage is null where the mean size is within the margin. Agreement between methods doesn't show that they're right.", "quantities": [{"quantity": "the reaction's energy, in eV", "methods_and_checks": ["Plane-wave PAW DFT. rev-vdW-DF2 made the structures and vibrations, from starts that learned potentials proposed, and r²SCAN+rVV10, optB88-vdW and RPBE are single points on those structures. optB88-vdW is close kin to rev-vdW-DF2, so their agreement shows little, and RPBE has no dispersion, so it binds large fragments too weakly. A star marks what is adsorbed. Each fragment is alone in its cell on a clean face, where a film that grows is crowded and rough. Energies are electronic, with no zero-point energy unless they say so. Against 9 binding energies of H, O and small molecules on Ru, Rh and Ir, derived from measurements, the mean absolute error was 0.33 eV (29% of the mean size) in rev-vdW-DF2, 0.49 (43%) in r²SCAN+rVV10, 0.33 (29%) in optB88-vdW and 0.29 (25%) in RPBE. In rev-vdW-DF2, all of them were too strong. RPBE's error is mostly that of NH₃ and two alkanes, which it binds too weakly or not at all. In rev-vdW-DF2, 7 differences between them of over 0.2 eV (0.61 on average) were 25% off, and 100% had the right sign. So rev-vdW-DF2 missed our pass mark (0.2 eV and 25%, with differences under 50% off and 85% right in sign). Trends between faces are barely tested. No measured case had a halogen, a precursor or a large ligand, or was on Mo or a compound. In all 26 whole reactions that were checked against tabulated enthalpies (of metal halides, carbonyls and RuO₄), all four methods put the way from the gaseous precursor to the film too far uphill, by a mean 1.6 to 1.9 eV a molecule (47% to 57% of the mean size). Their spread doesn't show this error, and how it's shared among the steps is unknown."], "members": [{"member": "Ru(0001)", "rev-vdW-DF2": 0.42, "r²SCAN+rVV10": 0.41, "optB88-vdW": 0.39, "RPBE": 0.45}, {"member": "RuAl(100)", "note": "RuCl3* is 0.34 eV higher in rev-vdW-DF2 in the lowest pose found with no bond past the usual limit.", "rev-vdW-DF2": -0.76, "r²SCAN+rVV10": -0.66, "optB88-vdW": -0.8, "RPBE": -0.85}, {"member": "RuAl(110)", "rev-vdW-DF2": 0.39, "r²SCAN+rVV10": 0.4, "optB88-vdW": 0.4, "RPBE": 0.45}], "agreement": {"margin": 0.05, "all methods but RPBE": {"on_each_member's_sign": {"agree": 3, "disagree": 0}, "on_each_pair's_order": {"agree": 2, "disagree": 0, "too_close_to_tell": 1}}, "all methods": {"on_each_member's_sign": {"agree": 3, "disagree": 0}, "on_each_pair's_order": {"agree": 2, "disagree": 0, "too_close_to_tell": 1}}, "r²SCAN+rVV10 against rev-vdW-DF2": {"on_each_member's_sign": {"agree": 3, "disagree": 0}, "on_each_pair's_order": {"agree": 2, "disagree": 0, "too_close_to_tell": 1}, "mean_difference": 0.0333, "mean_absolute_difference_as_percent_of_the_mean_size": 7.6, "mean_absolute_difference_in_changes_between_members_as_percent_of_their_mean_size": 9.3}, "optB88-vdW against rev-vdW-DF2": {"on_each_member's_sign": {"agree": 3, "disagree": 0}, "on_each_pair's_order": {"agree": 2, "disagree": 0, "too_close_to_tell": 1}, "mean_difference": -0.02, "mean_absolute_difference_as_percent_of_the_mean_size": 5.1, "mean_absolute_difference_in_changes_between_members_as_percent_of_their_mean_size": 4.2}, "RPBE against rev-vdW-DF2": {"on_each_member's_sign": {"agree": 3, "disagree": 0}, "on_each_pair's_order": {"agree": 2, "disagree": 0, "too_close_to_tell": 1}, "mean_difference": 0.0, "mean_absolute_difference_as_percent_of_the_mean_size": 11.5, "mean_absolute_difference_in_changes_between_members_as_percent_of_their_mean_size": 12.7}}}, {"quantity": "the barrier, as the rise from the reactants to the highest of them, the top and the products, in eV", "methods_and_checks": ["Plane-wave PAW DFT. rev-vdW-DF2 made the structures and vibrations, from starts that learned potentials proposed, and r²SCAN+rVV10, optB88-vdW and RPBE are single points on those structures. optB88-vdW is close kin to rev-vdW-DF2, so their agreement shows little, and RPBE has no dispersion, so it binds large fragments too weakly. A star marks what is adsorbed. Each fragment is alone in its cell on a clean face, where a film that grows is crowded and rough. Energies are electronic, with no zero-point energy unless they say so. Against 15 barriers of small molecules on Ru, Rh, Ir and NiAl, derived from measurements (three are those of functionals that match molecular beams, one of them RPBE), the mean absolute error was 0.41 eV (46% of the mean size) in rev-vdW-DF2, 0.50 (55%) in r²SCAN+rVV10, 0.35 (39%) in optB88-vdW and 0.16 (18%) in RPBE. On average rev-vdW-DF2 put the 7 from the gas 0.56 eV (77%) too low, the 5 splittings on the surface 0.29 eV (31%) too low and the 3 recombinations 0.28 eV (22%) too high. In rev-vdW-DF2, 29 differences between them of over 0.2 eV (0.87 on average) were 58% off, and 86% had the right sign. So rev-vdW-DF2 missed our pass mark (0.2 eV and 25%, with differences under 50% off and 85% right in sign). RPBE met it. Trends between faces are barely tested. No measured case had a halogen, a precursor or a large ligand, or was on Mo or a silicide. In all 26 whole reactions that were checked against tabulated enthalpies (of metal halides, carbonyls and RuO₄), all four methods put the way from the gaseous precursor to the film too far uphill, by a mean 1.6 to 1.9 eV a molecule (47% to 57% of the mean size). Their spread doesn't show this error, and how it's shared among the steps is unknown."], "members": [{"member": "Ru(0001)", "note": "On the lowest proposed path DFT couldn't converge this step's saddle, so the barrier is only an estimate, which may be too high or too low.", "rev-vdW-DF2": 0.51, "r²SCAN+rVV10": 0.5, "optB88-vdW": 0.47, "RPBE": 0.67}, {"member": "RuAl(100)", "note": "RuCl3* is 0.34 eV higher in rev-vdW-DF2 in the lowest pose found with no bond past the usual limit.", "rev-vdW-DF2": 0.15, "r²SCAN+rVV10": 0.26, "optB88-vdW": 0.1, "RPBE": 0.36}, {"member": "RuAl(110)", "rev-vdW-DF2": 0.56, "r²SCAN+rVV10": 0.54, "optB88-vdW": 0.56, "RPBE": 0.85}], "agreement": {"margin": 0.05, "all methods but RPBE": {"on_each_member's_sign": {"agree": 3, "disagree": 0}, "on_each_pair's_order": {"agree": 2, "disagree": 0, "too_close_to_tell": 1}}, "all methods": {"on_each_member's_sign": {"agree": 3, "disagree": 0}, "on_each_pair's_order": {"agree": 2, "disagree": 0, "too_close_to_tell": 1}}, "r²SCAN+rVV10 against rev-vdW-DF2": {"on_each_member's_sign": {"agree": 3, "disagree": 0}, "on_each_pair's_order": {"agree": 2, "disagree": 0, "too_close_to_tell": 1}, "mean_difference": 0.0267, "mean_absolute_difference_as_percent_of_the_mean_size": 11.5, "mean_absolute_difference_in_changes_between_members_as_percent_of_their_mean_size": 31.7}, "optB88-vdW against rev-vdW-DF2": {"on_each_member's_sign": {"agree": 3, "disagree": 0}, "on_each_pair's_order": {"agree": 2, "disagree": 0, "too_close_to_tell": 1}, "mean_difference": -0.03, "mean_absolute_difference_as_percent_of_the_mean_size": 7.4, "mean_absolute_difference_in_changes_between_members_as_percent_of_their_mean_size": 12.2}, "RPBE against rev-vdW-DF2": {"on_each_member's_sign": {"agree": 3, "disagree": 0}, "on_each_pair's_order": {"agree": 2, "disagree": 0, "too_close_to_tell": 1}, "mean_difference": 0.22, "mean_absolute_difference_as_percent_of_the_mean_size": 54.1, "mean_absolute_difference_in_changes_between_members_as_percent_of_their_mean_size": 31.7}}}]}